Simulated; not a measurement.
{"formula": "KBrO3", "space_group": "R3m", "property": "band gap", "method": {"name": "HSE06, without phonons or spin–orbit coupling, but for the values that name the coupling", "program": "dft"}, "notes": ["Coordinates of k are in the reciprocal axes of the conventional cell."], "values": {"band_gap_eV": 5.2, "gap_type": "direct", "valence_top_at": "zone-boundary point k = (0, 0, 1.5)", "conduction_bottom_at": "zone-boundary point k = (0, 0, 1.5)", "least_direct_gap_eV": 5.2, "band_gap_with_spin_orbit_eV": 5.11}, "structure": {"cell": {"a": 5.955, "c": 8.268}, "sites": [["K", "3a", 0, 0, 0], ["Br", "3a", 0, 0, 0.4918], ["O", "9b", 0.1468, 0.8532, 0.4081]], "relaxed_in": "r²SCAN", "starting_structure": "a measured one from the Crystallography Open Database"}, "ground_state": {"method": "r²SCAN", "program": "dft", "energy_above_hull_meV_per_atom": 145, "band_gap_eV": 4.2, "magnetic_order": "none"}, "notes_on_the_results": {"notes": ["The gap with spin–orbit coupling is HSE06's, less the 0.09 eV that the coupling takes from the gap in r²SCAN on this structure."], "on_the_method": {"known_error": "In our tests on crystals other than halides to which it gave 4 to 6 eV, HSE06 missed 14 measured band gaps by 0.4 eV on average, nearly always too narrow, and 28 edges of absorption by as much, either way."}}, "run_times": {"this_property": ["HSE06 single point with band energies (5 atoms, 80 k-points, bands at 1 k-point): 8 s on 16 vCPUs (AMD EPYC).", "r²SCAN+SOC single point with band energies (5 atoms, 108 k-points, with a search for the band edges over many further k-points): 7 s on 16 vCPUs (AMD EPYC).", "Together these used 4.0 vCPU-minutes.", "Of these, the runs added for a study of the band edges with spin–orbit coupling (methods run: r²SCAN+SOC) used 1.9 vCPU-minutes.", "A calculation may also rest on runs that weren't added for it."]}}